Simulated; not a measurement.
{"formula": "Mg6AgGa", "space_group": "I4/mmm", "property": "plasma frequency and Fermi velocity", "method": {"name": "r²SCAN", "program": "The DFT code and BoltzTraP2 26.3.1", "known_error": "In our tests on 28 metals, its plasma frequencies missed the measured ones by 13% in the median and were mostly too high, most of all in the magnets Fe and FeSn, at 1.7 and 2.6 times the measured."}, "notes": ["BoltzTraP2 interpolated the bands from 759 irreducible k-points. The sums over the Fermi surface are at 300 K, without spin–orbit coupling. The plasma frequency is Drude's, unscreened. All electrons are taken to have one mean free path λ, which isn't calculated. Correlations that make electrons heavier are left out."], "values": {"plasma_frequency_eV": 6.93, "rms_fermi_velocity_1e5_m_per_s": 10.5, "resistivity_times_mean_free_path_1e-16_ohm_m2": 11.1, "lowest_plasma_frequency_eV": 6.84, "highest_plasma_frequency_eV": 7.11, "resistivity_times_mean_free_path_along_best_axis_1e-16_ohm_m2": 10.7, "resistivity_times_mean_free_path_along_worst_axis_1e-16_ohm_m2": 11.2}, "structure": {"cell": {"a": 4.537, "c": 15.947}, "sites": [["Mg", "4e", 0, 0, 0.2492], ["Mg", "8g", 0, 0.5, 0.1102], ["Ag", "2a", 0, 0, 0], ["Ga", "2b", 0, 0, 0.5]], "relaxed_in": "r²SCAN", "starting_structure": "a calculated one from the Alexandria database"}, "ground_state": {"method": "r²SCAN", "program": "dft", "energy_above_hull_meV_per_atom": 61, "magnetic_order": "none"}, "notes_on_the_results": {"notes": ["The plasma frequency is 6.84 eV in the ab plane and 7.11 along c, with a root mean square of 6.93. On their own k-mesh, these sums have 0.34 states per eV and atom at the Fermi level.", "The resistivity times λ is 11.2 × 10⁻¹⁶ Ω m² in the ab plane and 10.7 along c, with a harmonic mean of 11.1."]}, "run_times": {"this_property": ["r²SCAN single point with band energies, 2 runs (8 atoms, 288 k-points): 5 s (bands at 48 k-points) and 11 s (bands at 117 k-points) on 4 vCPUs (AMD EPYC).", "r²SCAN single point with band energies, 5 runs (8 atoms, 288 k-points): from 7 s (bands at 278 k-points) to 11 s (bands at 759 k-points) on 16 vCPUs (AMD EPYC), summing to 46 s.", "BoltzTraP2, band interpolation and Boltzmann transport, 4 runs (8 atoms, 7 bands): from 12 s (48 irreducible k-points) to 16 s (117 irreducible k-points) on 4 vCPUs (AMD EPYC), summing to 54 s.", "Together these used 17 vCPU-minutes."]}}